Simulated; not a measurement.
{"formula": "Cu2PtSn", "space_group": "Pmmn", "property": "orbital make-up of the electronic states", "method": {"name": "r²SCAN, with Löwdin's projections of the states", "program": "our DFT code", "known_error": "In our tests on 61 crystals, our DFT code and VASP agreed within 0.05 eV on a centre and 1 point on a share nine times in ten, but another choice of orbitals often changes a share by 10 to 60% of itself, and typically moves a centre by 0.1 eV, or by 0.3 for an early metal's d and 0.7 for a metal's p."}, "notes": ["Our DFT code projects the states on free atoms' orbitals, made orthogonal by Löwdin's method, and our own script averages over energy, so counts and shares are approximate.", "A shell's centre is the mean energy of the middle 80% of its filled states, over all its element's atoms, and its marks are the means around their 10% and 90% points. Its count includes its share of the bonds, so a formally empty shell has one too.", "Energies are from the Fermi level, and states are counted down to −12 eV, or −17 for Sn 5s and Sn 5p. A shell may have gaps between its marks, so its centre is a mean and needn't be a level. Weight in a distant band can pull a mark far out, and the centre too.", "Densities of states are of both spins, and are converged to about 5%, except beside narrow peaks and in dips. Those at the Fermi level are averaged over about 0.1 eV, so beside a steep edge they take in its tail.", "The rest of the states lies in shells that aren't named, such as most elements' outer s, or in no orbital, as between the atoms. Most metals' empty p shells aren't projected on, so their neighbours' counts and shares take in part of that weight.", "These states are calculated without spin–orbit coupling, which would split Pt 5d and Sn 5p."], "values": {"filled_shells": {"Cu 3d": {"electrons_per_atom": 9.8, "centre_eV": -3.05, "lower_mark_eV": -4.5, "upper_mark_eV": -1.9}, "Pt 5d": {"electrons_per_atom": 9.2, "centre_eV": -3.63, "lower_mark_eV": -5.6, "upper_mark_eV": -1.6}, "Sn 5s": {"electrons_per_atom": 1.5, "centre_eV": -8.36, "lower_mark_eV": -10.7, "upper_mark_eV": -1.7}, "Sn 5p": {"electrons_per_atom": 3.0, "centre_eV": -4.47, "lower_mark_eV": -7.3, "upper_mark_eV": -0.8}}, "states_at_the_fermi_level_per_eV_per_atom": 0.36, "mean_states_per_eV_per_atom_in_ranges_from_the_fermi_level": {"−1.5 to 0 eV": 0.42, "−0.3 to 0 eV": 0.36, "0 to 0.3 eV": 0.33, "0 to 1.5 eV": 0.26}, "shares_at_the_fermi_level_percent": {"Sn 5p": 30, "Pt 5d": 21, "Cu 3d": 16, "Sn 5s": 8, "the rest": 25}, "states_at_the_fermi_level_per_eV_per_atom_of_its_element": {"Cu 3d": 0.12, "Pt 5d": 0.3, "Sn 5s": 0.12, "Sn 5p": 0.44}}, "structure": {"origin_choice": 2, "cell": {"a": 4.409, "b": 5.509, "c": 4.887}, "sites": [["Cu", "4e", 0.25, 0.0018, 0.1453], ["Pt", "2a", 0.25, 0.25, 0.6694], ["Sn", "2b", 0.25, 0.75, 0.6593]], "relaxed_in": "r²SCAN", "starting_structure": "a calculated one from the Open Quantum Materials Database"}, "ground_state": {"method": "r²SCAN", "program": "our DFT code", "energy_above_hull_meV_per_atom": 117, "magnetic_order": "none"}, "notes_on_the_results": {"notes": ["Within 1.5 eV of the Fermi level the density of states, per eV and atom and averaged over about 0.1 eV, is highest (0.63) at the lower end of that range. Within 1.5 eV of the Fermi level it is lowest (0.22) at +1.25 eV."]}, "run_times": {"this_property": ["Our DFT code, r²SCAN single point with density of states (8 atoms, 392 k-points, 2,520-point k-mesh for the density of states): 68 s on 16 vCPUs (Intel Xeon)."]}}